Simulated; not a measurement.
{"formula": "Mn4(C2O4)(PO4)2·2H2O", "space_group": "P2_1/c", "property": "a calculation that gave no result", "of": {"calculation": "magnetocrystalline anisotropy", "settings": {"functional": "r2SCAN", "self-consistent": false}}, "method": {"name": "magnetocrystalline anisotropy, for the crystal as relaxed in r²SCAN+U+rVV10 (U = 1.7 eV on Mn)", "program": "dft"}, "notes": ["The remaining notes are on the crystal's structure and ground state.", "In our tests on oxides of divalent Mn or Ni, the gap in r²SCAN with a U was mostly too narrow, by up to 1.8 eV.", "r²SCAN+U+rVV10 can choose the wrong magnetic order, or give one to a crystal that really has none."], "structure": {"cell": {"a": 10.164, "b": 6.499, "c": 10.058, "beta": 116.35}, "sites": [["Mn", "4e", 0.1154, 0.1473, 0.4726], ["Mn", "4e", 0.2357, 0.522, 0.7319], ["H", "4e", 0.2589, 0.0288, 0.7706], ["H", "4e", 0.3754, 0.1187, 0.7233], ["C", "4e", 0.4585, 0.0459, 0.5417], ["P", "4e", 0.1038, 0.6515, 0.3946], ["O", "4e", 0.0436, 0.0967, 0.2383], ["O", "4e", 0.0794, 0.673, 0.9857], ["O", "4e", 0.1595, 0.0341, 0.0026], ["O", "4e", 0.216, 0.7034, 0.3371], ["O", "4e", 0.2774, 0.1435, 0.7164], ["O", "4e", 0.3276, 0.0946, 0.4626], ["O", "4e", 0.473, 0.5645, 0.8199]], "relaxed_in": "r²SCAN+U+rVV10 (U = 1.7 eV on Mn)", "starting_structure": "a measured one from the Crystallography Open Database"}, "ground_state": {"method": "r²SCAN+U+rVV10", "program": "dft", "energy_above_hull_meV_per_atom": 39, "magnetic_order": "antiferromagnetic"}, "notes_on_the_results": {"notes": ["The anisotropy is not settled, since the spins' response to spin–orbit coupling comes out unstable. An unstable response may be the method's fault, or the calculated collinear order may be no minimum."]}, "run_times": {"this_calculation": ["r²SCAN single point with force-theorem magnetic anisotropy, stopped by an error, 3 runs (52 atoms, 24 k-points, spin-polarised): 3.6 to 7.4 min each on 16 vCPUs (AMD EPYC), summing to 15 min."]}}